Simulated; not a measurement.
{"material": "In₀.₀₆₂₅Al₀.₉₃₇₅N/Al₀.₃₁₂₅Ga₀.₆₈₇₅N on AlN(10−10)", "family": "junctions of wurtzite nitrides and oxides", "design": {"substrate": "AlN", "face": "10-10", "first": "In0.0625Al0.9375N", "second": "Al0.3125Ga0.6875N"}, "junction": "In₀.₀₆₂₅Al₀.₉₃₇₅N/Al₀.₃₁₂₅Ga₀.₆₈₇₅N on AlN(10−10)", "substrate": "AlN", "face": "10-10", "method": "VASP. Each layer is strained to the substrate's lattice and relaxed in r²SCAN+rVV10. Its band edges are HSE06's, plus the shift that spin–orbit coupling gives the valence edge in r²SCAN. A superlattice of the two, relaxed in r²SCAN, lines them up. An alloy's conduction edge is the centre of its lowest unfolded valley.", "check_against_measurements": {"summary": "Against ten measured wurtzite junctions, all with GaN or ZnO as one side, changes in the barrier for holes were worse than predicting none. That comes from ScAlN on GaN, which missed a second-hand value (Jin et al., 2020, as quoted by Lonergan et al., 2026) by 0.79 eV. Our DFT code gives the same barrier within 0.01, and the cause is unchecked. Scandium was left out of these rules after that was seen. The other nine missed by 0.07 on average, where their measured barriers average only 0.11 and none is over 0.25, so they miss the bar too. Of four barriers for electrons, two came out at about half the measured value, and one at over twice it. Larger barriers are unchecked, and the gaps weren't scored.", "properties": {"barrier for electrons": {"bar": "missed, with only four measured junctions against the six needed, which were 0.18 eV off on barriers that average 0.33", "least_change_taken_as_resolved": "0.35 eV"}, "barrier for holes": {"bar": "missed, with an error in a change of 0.25 eV, or 0.09 without one junction with scandium, where predicting no change has 0.17 and the bar is half of that", "least_change_taken_as_resolved": "0.35 eV"}}, "failed": {"barrier for holes, counting one junction with scandium, which was then left out of the family": "an error in a change of 0.25 eV, against a bar of 0.09 and 0.17 for predicting no change"}}, "limits": "The atoms are at rest and the interfaces abrupt. Each layer is taken as coherent and uniform, whether or not it could be grown so. This method's gaps are mostly too small, by up to about 0.3 eV in cubic III–V compounds, 0.5 in cubic II–VI ones and 0.9 in ZnO, so it can close a narrow gap that is really open. An alloy's small cell can split its top valence bands without any strain, which lifts its valence edge. The small cell also mixes the valleys, so the conduction edge can lie 0.3 eV above the cell's lowest level, and is then uncertain by about 0.1.", "definition": "A barrier is the step in energy that a carrier meets in passing from the first layer into the second, as the mean of the superlattice's two interfaces. For electrons it is the second layer's conduction edge less the first's, and for holes the first layer's valence edge less the second's.", "barriers_eV": {"HSE06": {"electrons": -0.48, "holes": -0.473}, "HSE06 with spin–orbit coupling": {"electrons": -0.48, "holes": -0.472}}, "alignment_as_calculated": "of type I, with both carriers in the second layer", "first_layer": {"material": "In0.0625Al0.9375N", "cell": "one special quasirandom structure of 32 atoms", "unstrained_a_by_Vegards_law_A": 3.129, "mean_strain_in_plane_percent": -0.9, "strain_along_growth_axis_percent": 0.59, "mean_tensile_stress_in_plane_GPa": -4.0, "mean_bond_lengths_A": {"Al–N": 1.887, "In–N": 2.075}, "band_gap_eV": {"HSE06": 5.041, "HSE06 with spin–orbit coupling": 5.039}, "HSE06_valleys_above_conduction_edge_eV": {"Γ": [0.0], "U": [1.03, 1.07, 1.03], "K": [1.21], "M": [1.8, 1.94, 1.8]}, "r2SCAN_splitting_of_top_two_valence_bands_by_strain_and_the_cells_low_symmetry_eV": 0.067, "structure_before_relaxing": {"cell_A": [[9.94, 0.0, 0.0], [0.0, 6.204, 0.0], [0.0, -3.102, 5.449]], "symbols": ["In", "N", "Al", "N", "Al", "N", "Al", "N", "Al", "N", "Al", "N", "Al", "N", "Al", "N", "Al", "N", "Al", "N", "Al", "N", "Al", "N", "Al", "N", "Al", "N", "Al", "N", "Al", "N"], "positions_A": [[1.242, -0.0, 1.816], [3.106, -0.0, 1.816], [3.728, 1.551, 0.908], [0.621, 1.551, 0.908], [1.242, -1.551, 4.541], [3.106, -1.551, 4.541], [3.728, -0.0, 3.633], [0.621, -0.0, 3.633], [1.242, 3.102, 1.816], [3.106, 3.102, 1.816], [3.728, 4.653, 0.908], [0.621, 4.653, 0.908], [1.242, 1.551, 4.541], [3.106, 1.551, 4.541], [3.728, 3.102, 3.633], [0.621, 3.102, 3.633], [6.212, -0.0, 1.816], [8.076, -0.0, 1.816], [8.698, 1.551, 0.908], [5.591, 1.551, 0.908], [6.212, -1.551, 4.541], [8.076, -1.551, 4.541], [8.698, -0.0, 3.633], [5.591, -0.0, 3.633], [6.212, 3.102, 1.816], [8.076, 3.102, 1.816], [8.698, 4.653, 0.908], [5.591, 4.653, 0.908], [6.212, 1.551, 4.541], [8.076, 1.551, 4.541], [8.698, 3.102, 3.633], [5.591, 3.102, 3.633]]}, "structure_after_relaxing": {"cell_A": [[9.94, 0.0, 0.0], [0.0, 6.204, 0.0], [0.0, -3.102, 5.452]], "symbols": ["In", "N", "Al", "N", "Al", "N", "Al", "N", "Al", "N", "Al", "N", "Al", "N", "Al", "N", "Al", "N", "Al", "N", "Al", "N", "Al", "N", "Al", "N", "Al", "N", "Al", "N", "Al", "N"], "positions_A": [[1.242, -0.0, 1.829], [3.352, 0.0, 1.826], [3.762, 1.57, 0.895], [0.562, 1.671, 0.828], [1.212, -1.543, 4.552], [3.124, -1.546, 4.553], [3.763, 0.0, 3.656], [0.56, 0.0, 3.776], [1.211, 3.102, 1.804], [3.122, 3.102, 1.815], [3.762, 4.634, 0.895], [0.562, 4.533, 0.828], [1.212, 1.543, 4.552], [3.124, 1.546, 4.553], [3.695, 3.102, 3.63], [0.649, 3.102, 3.624], [6.184, 0.0, 1.82], [8.095, -0.0, 1.826], [8.632, 1.567, 0.896], [5.644, 1.564, 0.893], [6.197, -1.561, 4.54], [8.072, -1.566, 4.543], [8.631, 0.0, 3.653], [5.644, 0.0, 3.643], [6.198, 3.102, 1.829], [8.074, 3.102, 1.84], [8.632, 4.637, 0.896], [5.644, 4.64, 0.893], [6.197, 1.561, 4.54], [8.072, 1.566, 4.543], [8.677, 3.102, 3.631], [5.588, 3.102, 3.626]]}}, "second_layer": {"material": "Al0.3125Ga0.6875N", "cell": "one special quasirandom structure of 32 atoms", "unstrained_a_by_Vegards_law_A": 3.157, "mean_strain_in_plane_percent": -2.29, "strain_along_growth_axis_percent": 1.51, "mean_tensile_stress_in_plane_GPa": -10.2, "mean_bond_lengths_A": {"Al–N": 1.877, "Ga–N": 1.925}, "band_gap_eV": {"HSE06": 4.088, "HSE06 with spin–orbit coupling": 4.087}, "HSE06_valleys_above_conduction_edge_eV": {"Γ": [0.0], "U": [1.62, 1.77, 1.61], "M": [2.09, 2.64, 2.07], "K": [2.33]}, "r2SCAN_splitting_of_top_two_valence_bands_by_strain_and_the_cells_low_symmetry_eV": 0.036, "structure_before_relaxing": {"cell_A": [[9.94, 0.0, 0.0], [0.0, 6.204, 0.0], [0.0, -3.102, 5.545]], "symbols": ["Al", "N", "Ga", "N", "Al", "N", "Ga", "N", "Ga", "N", "Al", "N", "Al", "N", "Ga", "N", "Al", "N", "Ga", "N", "Ga", "N", "Ga", "N", "Ga", "N", "Ga", "N", "Ga", "N", "Ga", "N"], "positions_A": [[1.242, -0.0, 1.848], [3.106, -0.0, 1.848], [3.728, 1.551, 0.924], [0.621, 1.551, 0.924], [1.242, -1.551, 4.621], [3.106, -1.551, 4.621], [3.728, -0.0, 3.696], [0.621, -0.0, 3.696], [1.242, 3.102, 1.848], [3.106, 3.102, 1.848], [3.728, 4.653, 0.924], [0.621, 4.653, 0.924], [1.242, 1.551, 4.621], [3.106, 1.551, 4.621], [3.728, 3.102, 3.696], [0.621, 3.102, 3.696], [6.212, -0.0, 1.848], [8.076, -0.0, 1.848], [8.698, 1.551, 0.924], [5.591, 1.551, 0.924], [6.212, -1.551, 4.621], [8.076, -1.551, 4.621], [8.698, -0.0, 3.696], [5.591, -0.0, 3.696], [6.212, 3.102, 1.848], [8.076, 3.102, 1.848], [8.698, 4.653, 0.924], [5.591, 4.653, 0.924], [6.212, 1.551, 4.621], [8.076, 1.551, 4.621], [8.698, 3.102, 3.696], [5.591, 3.102, 3.696]]}, "structure_after_relaxing": {"cell_A": [[9.94, 0.0, 0.0], [0.0, 6.204, 0.0], [0.0, -3.102, 5.551]], "symbols": ["Al", "N", "Ga", "N", "Al", "N", "Ga", "N", "Ga", "N", "Al", "N", "Al", "N", "Ga", "N", "Al", "N", "Ga", "N", "Ga", "N", "Ga", "N", "Ga", "N", "Ga", "N", "Ga", "N", "Ga", "N"], "positions_A": [[1.231, -0.002, 1.854], [3.091, -0.035, 1.847], [3.697, 1.542, 0.917], [0.677, 1.515, 0.893], [1.217, -1.547, 4.631], [3.076, -1.547, 4.644], [3.688, 0.001, 3.689], [0.699, 0.003, 3.678], [1.229, 3.105, 1.855], [3.15, 3.134, 1.847], [3.695, 4.66, 0.921], [0.673, 4.691, 0.889], [1.23, 1.547, 4.634], [3.097, 1.545, 4.689], [3.686, 3.098, 3.703], [0.688, 3.099, 3.725], [6.178, -0.004, 1.852], [8.045, -0.003, 1.869], [8.689, 1.541, 0.921], [5.623, 1.518, 0.926], [6.19, -1.544, 4.632], [8.111, -1.548, 4.64], [8.702, 0.001, 3.682], [5.613, 0.002, 3.64], [6.179, 3.11, 1.854], [8.107, 3.103, 1.867], [8.691, 4.661, 0.919], [5.566, 4.691, 0.928], [6.18, 1.547, 4.64], [8.1, 1.545, 4.644], [8.7, 3.098, 3.695], [5.602, 3.103, 3.688]]}}, "superlattice_before_relaxing": {"cell_A": [[9.94, 0.0, 0.0], [0.0, 6.204, 0.0], [0.0, 0.0, 22.005]], "symbols": ["In", "N", "Al", "N", "Al", "N", "Al", "N", "Al", "N", "Al", "N", "Al", "N", "Al", "N", "Al", "N", "Al", "N", "Al", "N", "Al", "N", "Al", "N", "Al", "N", "Al", "N", "Al", "N", "In", "N", "Al", "N", "Al", "N", "Al", "N", "Al", "N", "Al", "N", "Al", "N", "Al", "N", "Al", "N", "Al", "N", "Al", "N", "Al", "N", "Al", "N", "Al", "N", "Al", "N", "Al", "N", "Al", "N", "Ga", "N", "Al", "N", "Ga", "N", "Ga", "N", "Al", "N", "Al", "N", "Ga", "N", "Al", "N", "Ga", "N", "Ga", "N", "Ga", "N", "Ga", "N", "Ga", "N", "Ga", "N", "Ga", "N", "Al", "N", "Ga", "N", "Al", "N", "Ga", "N", "Ga", "N", "Al", "N", "Al", "N", "Ga", "N", "Al", "N", "Ga", "N", "Ga", "N", "Ga", "N", "Ga", "N", "Ga", "N", "Ga", "N", "Ga", "N"], "positions_A": [[1.242, 6.204, 1.829], [3.352, 0.0, 1.826], [3.762, 1.57, 0.895], [0.562, 1.671, 0.828], [1.212, 4.661, 4.552], [3.124, 4.658, 4.553], [3.763, 0.0, 3.656], [0.56, 0.0, 3.776], [1.211, 3.102, 1.804], [3.122, 3.102, 1.815], [3.762, 4.634, 0.895], [0.562, 4.533, 0.828], [1.212, 1.543, 4.552], [3.124, 1.546, 4.553], [3.695, 3.102, 3.63], [0.649, 3.102, 3.624], [6.184, 0.0, 1.82], [8.095, 0.0, 1.826], [8.632, 1.567, 0.896], [5.644, 1.564, 0.893], [6.197, 4.643, 4.54], [8.072, 4.638, 4.543], [8.631, 0.0, 3.653], [5.644, 0.0, 3.643], [6.198, 3.102, 1.829], [8.074, 3.102, 1.84], [8.632, 4.637, 0.896], [5.644, 4.64, 0.893], [6.197, 1.561, 4.54], [8.072, 1.566, 4.543], [8.677, 3.102, 3.631], [5.588, 3.102, 3.626], [1.242, 3.102, 7.281], [3.352, 3.102, 7.278], [3.762, 4.672, 6.346], [0.562, 4.773, 6.28], [1.212, 1.559, 10.004], [3.124, 1.556, 10.005], [3.763, 3.102, 9.107], [0.56, 3.102, 9.228], [1.211, 6.204, 7.255], [3.122, 0.0, 7.267], [3.762, 1.532, 6.346], [0.562, 1.431, 6.28], [1.212, 4.645, 10.004], [3.124, 4.648, 10.005], [3.695, 0.0, 9.082], [0.649, 0.0, 9.075], [6.184, 3.102, 7.272], [8.095, 3.102, 7.277], [8.632, 4.669, 6.348], [5.644, 4.666, 6.345], [6.197, 1.541, 9.992], [8.072, 1.536, 9.994], [8.631, 3.102, 9.105], [5.644, 3.102, 9.094], [6.198, 0.0, 7.281], [8.074, 6.204, 7.292], [8.632, 1.535, 6.348], [5.644, 1.538, 6.345], [6.197, 4.663, 9.992], [8.072, 4.668, 9.994], [8.677, 0.0, 9.083], [5.588, 0.0, 9.078], [1.231, 6.202, 12.757], [3.091, 6.169, 12.75], [3.697, 1.542, 11.82], [0.677, 1.515, 11.796], [1.217, 4.657, 15.535], [3.076, 4.657, 15.548], [3.688, 0.001, 14.593], [0.699, 0.003, 14.581], [1.229, 3.105, 12.759], [3.15, 3.134, 12.751], [3.695, 4.66, 11.824], [0.673, 4.691, 11.792], [1.23, 1.547, 15.538], [3.097, 1.545, 15.592], [3.686, 3.098, 14.606], [0.688, 3.099, 14.629], [6.178, 6.2, 12.755], [8.045, 6.201, 12.772], [8.689, 1.541, 11.825], [5.623, 1.518, 11.829], [6.19, 4.66, 15.535], [8.111, 4.656, 15.544], [8.702, 0.001, 14.585], [5.613, 0.002, 14.544], [6.179, 3.11, 12.758], [8.107, 3.103, 12.771], [8.691, 4.661, 11.823], [5.566, 4.691, 11.831], [6.18, 1.547, 15.544], [8.1, 1.545, 15.547], [8.7, 3.098, 14.599], [5.602, 3.103, 14.592], [1.231, 3.1, 18.308], [3.091, 3.067, 18.301], [3.697, 4.644, 17.371], [0.677, 4.617, 17.347], [1.217, 1.555, 21.085], [3.076, 1.555, 21.099], [3.688, 3.103, 20.144], [0.699, 3.105, 20.132], [1.229, 0.003, 18.31], [3.15, 0.032, 18.301], [3.695, 1.558, 17.375], [0.673, 1.589, 17.343], [1.23, 4.649, 21.089], [3.097, 4.647, 21.143], [3.686, 6.2, 20.157], [0.688, 6.201, 20.179], [6.178, 3.098, 18.306], [8.045, 3.099, 18.323], [8.689, 4.643, 17.376], [5.623, 4.62, 17.38], [6.19, 1.558, 21.086], [8.111, 1.554, 21.094], [8.702, 3.103, 20.136], [5.613, 3.104, 20.094], [6.179, 0.008, 18.309], [8.107, 0.001, 18.321], [8.691, 1.559, 17.374], [5.566, 1.589, 17.382], [6.18, 4.649, 21.095], [8.1, 4.647, 21.098], [8.7, 6.2, 20.15], [5.602, 0.001, 20.142]]}, "superlattice_after_relaxing": {"cell_A": [[9.94, 0.0, 0.0], [0.0, 6.204, 0.0], [0.0, 0.0, 22.005]], "symbols": ["In", "N", "Al", "N", "Al", "N", "Al", "N", "Al", "N", "Al", "N", "Al", "N", "Al", "N", "Al", "N", "Al", "N", "Al", "N", "Al", "N", "Al", "N", "Al", "N", "Al", "N", "Al", "N", "In", "N", "Al", "N", "Al", "N", "Al", "N", "Al", "N", "Al", "N", "Al", "N", "Al", "N", "Al", "N", "Al", "N", "Al", "N", "Al", "N", "Al", "N", "Al", "N", "Al", "N", "Al", "N", "Al", "N", "Ga", "N", "Al", "N", "Ga", "N", "Ga", "N", "Al", "N", "Al", "N", "Ga", "N", "Al", "N", "Ga", "N", "Ga", "N", "Ga", "N", "Ga", "N", "Ga", "N", "Ga", "N", "Ga", "N", "Al", "N", "Ga", "N", "Al", "N", "Ga", "N", "Ga", "N", "Al", "N", "Al", "N", "Ga", "N", "Al", "N", "Ga", "N", "Ga", "N", "Ga", "N", "Ga", "N", "Ga", "N", "Ga", "N", "Ga", "N"], "positions_A": [[1.225, 6.204, 1.789], [3.332, -0.001, 1.842], [3.751, 1.571, 0.922], [0.563, 1.692, 0.784], [1.212, 4.659, 4.553], [3.12, 4.657, 4.558], [3.754, -0.0, 3.663], [0.565, 0.0, 3.762], [1.213, 3.102, 1.793], [3.115, 3.102, 1.836], [3.751, 4.632, 0.918], [0.564, 4.512, 0.783], [1.212, 1.545, 4.554], [3.121, 1.547, 4.56], [3.692, 3.102, 3.642], [0.646, 3.102, 3.618], [6.188, -0.0, 1.837], [8.103, -0.0, 1.828], [8.645, 1.575, 0.914], [5.626, 1.568, 0.946], [6.195, 4.645, 4.55], [8.072, 4.639, 4.545], [8.634, 0.0, 3.658], [5.639, 0.0, 3.655], [6.198, 3.102, 1.857], [8.073, 3.102, 1.854], [8.645, 4.628, 0.913], [5.626, 4.636, 0.945], [6.194, 1.56, 4.551], [8.072, 1.565, 4.546], [8.677, 3.102, 3.64], [5.587, 3.102, 3.646], [1.222, 3.102, 7.342], [3.333, 3.105, 7.279], [3.753, 4.669, 6.346], [0.563, 4.763, 6.29], [1.212, 1.529, 10.044], [3.099, 1.554, 9.94], [3.759, 3.107, 9.102], [0.546, 3.106, 9.323], [1.208, 6.203, 7.258], [3.115, -0.003, 7.258], [3.752, 1.536, 6.351], [0.563, 1.44, 6.292], [1.223, 4.675, 10.051], [3.121, 4.652, 9.995], [3.69, -0.005, 9.063], [0.636, -0.004, 9.08], [6.183, 3.103, 7.277], [8.099, 3.102, 7.281], [8.633, 4.667, 6.347], [5.637, 4.662, 6.351], [6.188, 1.532, 9.981], [8.063, 1.53, 9.956], [8.623, 3.105, 9.111], [5.639, 3.103, 9.1], [6.193, -0.0, 7.275], [8.069, 6.203, 7.279], [8.633, 1.536, 6.348], [5.637, 1.542, 6.352], [6.174, 4.673, 9.991], [8.05, 4.674, 9.961], [8.672, -0.003, 9.062], [5.579, 0.0, 9.063], [1.238, 6.202, 12.793], [3.102, 6.17, 12.739], [3.706, 1.54, 11.795], [0.677, 1.495, 11.839], [1.224, 4.656, 15.533], [3.085, 4.656, 15.542], [3.696, 0.002, 14.588], [0.705, 0.003, 14.598], [1.229, 3.104, 12.761], [3.158, 3.135, 12.728], [3.707, 4.664, 11.804], [0.67, 4.71, 11.838], [1.237, 1.548, 15.536], [3.105, 1.548, 15.586], [3.692, 3.099, 14.593], [0.695, 3.099, 14.629], [6.176, 6.199, 12.736], [8.042, 6.202, 12.768], [8.679, 1.534, 11.801], [5.64, 1.51, 11.777], [6.196, 4.658, 15.522], [8.116, 4.656, 15.54], [8.705, 0.002, 14.58], [5.618, 0.001, 14.529], [6.181, 3.108, 12.725], [8.111, 3.103, 12.751], [8.68, 4.669, 11.799], [5.583, 4.696, 11.781], [6.185, 1.547, 15.531], [8.105, 1.548, 15.542], [8.705, 3.099, 14.587], [5.609, 3.102, 14.567], [1.238, 3.099, 18.274], [3.099, 3.064, 18.299], [3.705, 4.647, 17.372], [0.683, 4.62, 17.336], [1.222, 1.583, 21.05], [3.096, 1.557, 21.163], [3.688, 3.098, 20.15], [0.705, 3.101, 20.068], [1.233, 0.003, 18.302], [3.158, 0.036, 18.309], [3.704, 1.557, 17.372], [0.677, 1.584, 17.331], [1.222, 4.62, 21.047], [3.097, 4.646, 21.155], [3.684, 6.207, 20.175], [0.701, 6.204, 20.175], [6.182, 3.096, 18.299], [8.047, 3.099, 18.325], [8.692, 4.645, 17.378], [5.63, 4.621, 17.372], [6.194, 1.564, 21.091], [8.111, 1.558, 21.128], [8.705, 3.101, 20.144], [5.613, 3.102, 20.087], [6.185, 0.007, 18.312], [8.115, 0.002, 18.334], [8.693, 1.558, 17.374], [5.574, 1.586, 17.374], [6.194, 4.64, 21.089], [8.112, 4.645, 21.127], [8.705, 6.204, 20.173], [5.604, 0.0, 20.153]]}, "run_times": ["r²SCAN+rVV10 relaxation of a strained layer in VASP, 2 runs (32 atoms): 963 to 1,086 s each on 16 vCPUs (AMD EPYC).", "r²SCAN and HSE06 levels of a strained layer in VASP, 2 runs (32 atoms): 906 to 1,998 s each on 16 vCPUs (AMD EPYC).", "r²SCAN levels of a strained layer, without and with spin–orbit coupling, in VASP, 2 runs (32 atoms): 370 to 900 s each on 16 vCPUs (AMD EPYC).", "r²SCAN relaxation of the superlattice in VASP (128 atoms): 1,123 s on 60 vCPUs (AMD EPYC)."]}